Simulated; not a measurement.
{"formula": "Sc5RuRh4", "space_group": "P4/mmm", "property": "electric field gradients and quadrupole couplings", "method": {"name": "r²SCAN", "program": "dft", "known_error": "In our tests on 74 crystals, 83 quadrupole couplings of various elements lay typically 10% from the measured ones, and within 25% four times in five, though small ones can be far off."}, "notes": ["The gradients are for atoms at rest. Vzz is the tensor's principal value of largest size. A coupling is the size of eQVzz/h, for the isotope's tabulated quadrupole moment Q (Stone, IAEA, INDC(NDS)-0833, 2021). A site's number counts its element's sites in the structure's order."], "caution": "Some of these results are doubtful; see the notes after them.", "values": {"sites": {"Sc1": {"Vzz_1e21_V_per_m2": 0.03}, "Sc2": {"Vzz_1e21_V_per_m2": 0.08, "asymmetry": 0.0, "Vzz_axis": "along c", "isotope": "45Sc", "quadrupole_coupling_size_MHz": 0.425, "highest_NQR_line_MHz": 0.091}, "Sc3": {"Vzz_1e21_V_per_m2": 0.05, "asymmetry": 0.0, "Vzz_axis": "along c", "isotope": "45Sc", "quadrupole_coupling_size_MHz": 0.28, "highest_NQR_line_MHz": 0.06}, "Ru": {"Vzz_1e21_V_per_m2": 3.27, "asymmetry": 0.0, "isotope": "101Ru", "quadrupole_coupling_size_MHz": 36.3, "highest_NQR_line_MHz": 10.9}, "Rh1": {"Vzz_1e21_V_per_m2": -0.84, "asymmetry": 0.0}, "Rh2": {"Vzz_1e21_V_per_m2": -1.18, "asymmetry": 0.0}}}, "structure": {"cell": {"a": 3.205, "c": 16.029}, "sites": [["Sc", "1a", 0, 0, 0], ["Sc", "2g", 0, 0, 0.2017], ["Sc", "2g", 0, 0, 0.4032], ["Ru", "1d", 0.5, 0.5, 0.5], ["Rh", "2h", 0.5, 0.5, 0.0998], ["Rh", "2h", 0.5, 0.5, 0.2988]], "relaxed_in": "r²SCAN", "starting_structure": "a calculated one from the Open Quantum Materials Database"}, "ground_state": {"method": "r²SCAN", "program": "dft", "energy_above_hull_meV_per_atom": 6, "magnetic_order": "none"}, "notes_on_the_results": {"notes": ["At Sc1, a coarser mesh of k-points changes the gradient by 112%.", "At Sc3, a coarser mesh of k-points changes the gradient by 23%.", "At Ru, Rh1 and Rh2, a coarser mesh of k-points may change the gradient by up to a quarter, or by 0.04 × 10²¹ V/m² where it is small.", "At Sc1 the asymmetry comes out as 0.00, with Vzz along c, and 45Sc's coupling and highest NQR line as 0.155 and 0.033 MHz. Only Vzz is given as a value, and it shows only that the gradient is near zero, since in a metal so small a one may be mostly the k-mesh's noise."]}, "run_times": {"this_property": ["r²SCAN single point with electric field gradients (10 atoms, 2,400 k-points): 18 s on 16 vCPUs (AMD EPYC).", "r²SCAN single point with electric field gradients (10 atoms, 1,176 k-points): 26 s on 4 vCPUs (AMD EPYC).", "Together these used 6.5 vCPU-minutes."]}}